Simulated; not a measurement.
{"formula": "Y3Cu2Au", "space_group": "P-3m1", "property": "electric field gradients and quadrupole couplings", "method": {"name": "r²SCAN", "program": "dft", "known_error": "In our tests on 74 crystals, 83 quadrupole couplings of various elements lay typically 10% from the measured ones, and within 25% four times in five, though small ones can be far off."}, "notes": ["Spin–orbit coupling is left out, which can move the gradients at and beside Au. In our tests it moved some heavy elements' by next to nothing, and Bi's in Bi₂Se₃ by over half."], "caution": "Some of these results are doubtful; see the notes after them.", "values": {"sites": null}, "structure": {"cell": {"a": 4.96, "c": 12.185}, "sites": [["Y", "2c", 0, 0, 0.2451], ["Y", "2d", "1/3", "2/3", 0.0802], ["Y", "2d", "1/3", "2/3", 0.5843], ["Cu", "1a", 0, 0, 0], ["Cu", "1b", 0, 0, 0.5], ["Cu", "2d", "1/3", "2/3", 0.8389], ["Au", "2d", "1/3", "2/3", 0.333]], "relaxed_in": "r²SCAN", "starting_structure": "a calculated one from the Alexandria database"}, "ground_state": {"method": "r²SCAN", "program": "dft", "energy_above_hull_meV_per_atom": 28, "magnetic_order": "none"}, "notes_on_the_results": {"notes": ["The gradients are for atoms at rest. Vzz is the tensor's principal value of largest size, in 10²¹ V/m², and η its asymmetry. C_Q is the size of eQVzz/h, for ¹⁹⁷Au, which has spin 3/2 and Q = +547 mb (Stone, IAEA, INDC(NDS)-0833, 2021). A site's number counts its element's sites in the structure's order. None is given as a value, since a gradient at Au didn't settle.", "The gradient at Au didn't settle, since its Vzz of about −0.53 changes by 0.56 on a coarser mesh of k-points.", "Vzz at other sites: Y1 +0.54, Y2 −0.92, Y3 +0.53, Cu1 +0.24, Cu2 −0.38, Cu3 +0.36.", "At another element's site that isn't called unsure, a coarser mesh of k-points may change the gradient by up to a quarter, or by 0.04 × 10²¹ V/m² where it is small."]}, "run_times": {"this_property": ["r²SCAN single point with electric field gradients (12 atoms, 882 k-points, 800 eV cutoff): 65 s on 16 vCPUs (Intel Xeon).", "r²SCAN single point with electric field gradients (12 atoms, 400 k-points, 800 eV cutoff): 72 s on 4 vCPUs (Intel Xeon).", "Together these used 22 vCPU-minutes."]}}